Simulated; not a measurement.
{"formula": "Ti2Zn5Ge", "space_group": "Pbam", "property": "electric field gradients and quadrupole couplings", "method": {"name": "r²SCAN", "program": "dft", "known_error": "In our tests on 74 crystals, 83 quadrupole couplings of various elements lay typically 10% from the measured ones, and within 25% four times in five, though small ones can be far off."}, "notes": ["The gradients are for atoms at rest. Vzz is the tensor's principal value of largest size. A coupling is the size of eQVzz/h, for the isotope's tabulated quadrupole moment Q (Stone, IAEA, INDC(NDS)-0833, 2021). A site's number counts its element's sites in the structure's order."], "caution": "Some of these results are doubtful; see the notes after them.", "structure": {"cell": {"a": 5.533, "b": 11.059, "c": 3.815}, "sites": [["Ti", "4g", 0.2255, 0.3835, 0], ["Zn", "2b", 0, 0, 0.5], ["Zn", "4g", 0.2221, 0.135, 0], ["Zn", "4h", 0.0212, 0.7552, 0.5], ["Ge", "2d", 0, 0.5, 0.5]], "relaxed_in": "r²SCAN", "starting_structure": "a calculated one from the Alexandria database"}, "values": {"sites": {"Ti": {"Vzz_1e21_V_per_m2": 0.61, "asymmetry": 0.15, "isotope": "49Ti", "quadrupole_coupling_size_MHz": 3.62, "highest_NQR_line_MHz": 0.774}, "Zn1": {"Vzz_1e21_V_per_m2": 4.99, "asymmetry": 0.14, "Vzz_axis": "at 60° to its shortest bond (to Zn)", "isotope": "67Zn", "quadrupole_coupling_size_MHz": 14.7, "highest_NQR_line_MHz": 4.4}, "Zn2": {"Vzz_1e21_V_per_m2": 4.01, "asymmetry": 0.45, "Vzz_axis": "along c", "isotope": "67Zn", "quadrupole_coupling_size_MHz": 11.8, "highest_NQR_line_MHz": 3.43}, "Zn3": {"Vzz_1e21_V_per_m2": 3.92, "asymmetry": 0.04, "Vzz_axis": "at 47° to its shortest bond (to Zn)", "isotope": "67Zn", "quadrupole_coupling_size_MHz": 11.6, "highest_NQR_line_MHz": 3.47}, "Ge": {"Vzz_1e21_V_per_m2": 16.0, "asymmetry": 0.14, "isotope": "73Ge", "quadrupole_coupling_size_MHz": 75.8, "highest_NQR_line_MHz": 12.6}}}, "ground_state": {"method": "r²SCAN", "program": "dft", "energy_above_hull_meV_per_atom": 0, "magnetic_order": "none"}, "notes_on_the_results": {"notes": ["At Ti and Ge, a coarser mesh of k-points may change the gradient by up to a quarter, or by 0.04 × 10²¹ V/m² where it is small."]}, "run_times": {"this_property": ["r²SCAN single point with electric field gradients, 2 runs (16 atoms): 21 s (420 k-points) and 30 s (768 k-points) on 16 vCPUs (AMD EPYC)."]}}